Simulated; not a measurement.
{"material": "ZrO2 with Mg on 6.25% of the cation sites and compensating vacancies on 3.12% of the O sites, as a (001) film at 0% biaxial strain", "series": ["ZrO2 with n Mg on cation sites and n anion vacancies, in a cell of 32 formula units, as a (001) film at 0% strain: the number n changes", "Fluorite oxides with 2 Mg on cation sites and 2 anion vacancies, in a cell of 32 formula units, as a (001) film at 0% strain: the host changes", "ZrO2 with 2 X on cation sites and 2 anion vacancies, in a cell of 32 formula units, as a (001) film at 0% strain: the element X changes", "ZrO2 with 2 Mg on cation sites and 2 anion vacancies, in a cell of 32 formula units, as a (001) film: the strain changes"], "method": "Plane-wave PAW DFT in our DFT code, with static nuclei, in a neutral periodic cell of 32 formula units, Zr30Mg2O62. Structures were searched with the learned potential PET-MAD, which also proposed the steps, and relaxed on r²SCAN+rVV10's forces at the k-point (¼, ¼, ¼). Values in r²SCAN, PBEsol and LDA are each relaxed again in that functional, on its own lattice, and HSE06's are single points on the r²SCAN+rVV10 structures. Energies, gaps and charges are taken on four k-points that include Γ, after a search for lower electronic states, which also tries spin in the main method, and in the others if the gap is narrow. A gap is between the last filled and the first empty level there, a defect's included. The smooth cutoff is centred at 570 eV, or 510 eV in HSE06. The film is a bulk cell with no surfaces, whose plane is held at this strain from the same composition's stress-free polar phase (positive is tensile). It can stretch and shear out of that plane. The polar phase's long axis is a, its polar and spacer layers alternate along b, and its polar axis is c. Space groups are those of the pure oxides. Each phase was tested for a plateau by relaxing its atoms further, towards 0.001 eV/Å, and then its cell if they moved, and any fall of over 0.5 meV per formula unit was kept. The cations are in one fixed quasi-random arrangement. Coordinations are Hoppe's effective ones, with their weighted bond lengths. PET-MAD tried each compensating vacancy or guest anion on each site in turn, separately in each stress-free phase. With several such vacancies that reaches only a few of their arrangements, so a phase's lowest one may lie several to tens of meV per formula unit under the one that is given. The search for the tetragonal phase leans against forms in which Hf and Zr lose their eighth bond, and of two searches for a sevenfold phase, one that keeps it whole is preferred to one that half collapses. Each rival phase is clamped to the same plane, in the lowest of the orientations that fit it best. The polar phase has the film's named orientation, and is listed again in its own lowest one, which is the fair match for its rivals. Lattices are in the first one's axes. The orientations that are tried follow the pure phase's shape and symmetry, so with dopants or vacancies an untried one can lie lower. The other methods keep the main one's orientations, which needn't be their lowest, as the functionals differ in how far they favour a denser one. A phase that wasn't found may last in an orientation that fits less well. Two cells' levels are lined up by the mean electrostatic potential at their O atoms. There is no vibrational, surface or interface energy.", "known_errors": ["The checks against measurements give mean differences, for r²SCAN+rVV10 unless another method is named. Our marks were set beforehand. A value's is in brackets, and changes between compositions or stresses have to be within 50% of their size, with 80% going the right way.", "The polar phase's lattice constants, against measured ones of HfO2 with Ce, Y or Zr and of ZrO2: 0.6% off on 16 values (mark 1%). This met our marks.", "The HSE06 gap, against a film of Hf0.5Zr0.5O2: 6% too high on 1 value (mark 10%). This met our marks.", "The tetragonal phase's energy over the monoclinic's at 0 K, against the heats of that change in hot HfO2 and ZrO2: 28% too high on 2 values (mark 30%); the change is 98% off. This missed our marks.", "Whether the dopants with which one lab found a high remanent polarisation (Y, La, Sr, Ba, Nd, Sm and Er) favour polar over monoclinic HfO2, at 6.25%, more than those with a low one (Al, Ga, In, Mg, Co and Ni): 42 of 42 pairs go the right way. This met our marks. The order within either group wasn't tested.", "Which way HfO2's phases move with more Y, Sr, Ba, Mg or Ce, against experiment: 5 of 6 go the right way. This met our marks. The wrong one is Mg's.", "Other dopants weren't checked, nor the effects of vacancies or strain.", "VASP's r²SCAN+rVV10 differs by 6% on 23 energies (of 36 meV per formula unit on average).", "In undoped crystals, on 33 energies (of 47 meV per formula unit on average), the differences from the RPA are 6% for r²SCAN+rVV10, 33% for r²SCAN, 13% for PBEsol, 35% for LDA and 50% for HSE06.", "A doped cell's stress-free phases are searched twice, the second time harder. So a lower form may remain.", "Another quasi-random arrangement of the dopants changed 84 energies between phases by 24% on average, and 28 meV per formula unit at most."], "doubts": ["Some of these results are doubtful; see the notes after them."], "energy_over_the_polar_phase_meV_per_formula_unit": {"monoclinic (P2₁/c)": {"r²SCAN+rVV10": -30.8, "r²SCAN": -44.3, "PBEsol": -46.8, "HSE06": -56.4, "methods_agree_on_the_sign": "yes among these, but the polar phase isn't kept in LDA"}, "antipolar orthorhombic (Pbca)": {"r²SCAN+rVV10": -7.7, "r²SCAN": -3.9, "PBEsol": -6.8, "HSE06": -1.8, "methods_agree_on_the_sign": "too close to tell among these, but the polar phase isn't kept in LDA"}, "tetragonal (P4₂/nmc)": {"r²SCAN+rVV10": -7.7, "r²SCAN": -3.7, "PBEsol": -7.5, "HSE06": -3.5, "methods_agree_on_the_sign": "yes among these, but the polar phase isn't kept in LDA"}, "best-oriented polar": {"r²SCAN+rVV10": -1.9, "r²SCAN": -1.9, "PBEsol": -2.1, "HSE06": -2.7, "methods_agree_on_the_sign": "too close to tell among these, but the polar phase isn't kept in LDA"}}, "lowest_of_these": {"r²SCAN+rVV10": "monoclinic", "r²SCAN": "monoclinic", "PBEsol": "monoclinic", "HSE06": "monoclinic"}, "changes": {"from": "ZrO2 with Mg on 6.25% of the cation sites and compensating vacancies on 3.12% of the O sites, stress-free", "the monoclinic (P2₁/c) phase's energy over that of the polar phase in the film's named orientation, in meV per formula unit": {"r²SCAN+rVV10": 7.4, "r²SCAN": 8.5, "PBEsol": 6.8, "HSE06": 9.2, "methods_agree_on_the_sign": "yes among these, but the polar phase isn't kept in LDA", "note": "The other case's record lists a doubt on this."}, "the antipolar orthorhombic (Pbca) phase's energy over that of the polar phase in the film's named orientation, in meV per formula unit": {"r²SCAN+rVV10": 1.3, "r²SCAN": 1.5, "PBEsol": 0.4, "HSE06": 1.2, "methods_agree_on_the_sign": "too close to tell among these, but the polar phase isn't kept in LDA", "note": "The other case's record lists a doubt on this."}, "the tetragonal (P4₂/nmc) phase's energy over that of the polar phase in the film's named orientation, in meV per formula unit": {"r²SCAN+rVV10": 7.3, "r²SCAN": 5.4, "PBEsol": 7.1, "HSE06": 4.8, "methods_agree_on_the_sign": "yes among these, but the polar phase isn't kept in LDA", "note": "The other case's record lists a doubt on this."}, "the polar phase's gap, in eV": {"r²SCAN+rVV10": 0.14, "r²SCAN": 0.05, "PBEsol": 0.03, "HSE06": 0.14, "methods_agree_on_the_sign": "too close to tell among these, but the polar phase isn't kept in LDA", "note": "The other case's record lists a doubt on this."}, "the polar phase's last filled and first empty levels, in eV": {"HSE06": [-0.01, 0.14]}}, "phases": {"polar orthorhombic (Pca2₁)": {"search": "PET-MAD relaxed 17 starts, of which 17 kept this phase, and r²SCAN+rVV10 refined 1.", "r²SCAN+rVV10": {"a_b_c_A": [5.239, 5.067, 5.093], "angles_deg": [91.0, 89.6, 90.0], "volume_per_cation_site_A3": 33.79, "by_element": {"Mg": {"coordination": 5.4, "bond_A": 2.084, "bader_charge_e": 1.77}, "Zr": {"coordination": 6.5, "bond_A": 2.14, "bader_charge_e": 2.69}, "O": {"coordination": 3.4, "bond_A": 2.139, "bader_charge_e": -1.36}}, "mean_anion_shifts_from_fluorite_A": {"tetragonal_along_a": 0.306, "polar_along_c": 0.206, "antipolar_along_c": 0.206}, "mean_stress_in_the_plane_GPa": 0.4, "rms_shift_from_the_pure_phase_A": 0.22}, "r²SCAN": {"a_b_c_A": [5.257, 5.077, 5.108], "angles_deg": [90.7, 89.7, 90.0]}, "PBEsol": {"a_b_c_A": [5.228, 5.056, 5.084], "angles_deg": [90.7, 89.7, 90.0]}, "gap_eV": {"r²SCAN+rVV10": 4.29, "r²SCAN": 4.23, "PBEsol": 3.71, "HSE06": 5.39}, "lowest_sites_found": [{"what": "anion vacancy", "bonded_sites": ["Mg", "Zr", "Zr"], "nearest_dopant_A": 2.2, "nearest_vacancy_A": 3.0}, {"what": "anion vacancy", "bonded_sites": ["Mg", "Zr", "Zr"], "nearest_dopant_A": 2.0, "nearest_vacancy_A": 3.0}]}, "monoclinic (P2₁/c)": {"search": "PET-MAD relaxed 20 starts, of which 20 kept this phase, and r²SCAN+rVV10 refined 4.", "r²SCAN+rVV10": {"a_b_c_A": [5.239, 5.067, 5.3], "angles_deg": [98.6, 89.8, 90.0], "volume_per_cation_site_A3": 34.78, "by_element": {"Mg": {"coordination": 5.7, "bond_A": 2.111, "bader_charge_e": 1.77}, "Zr": {"coordination": 6.6, "bond_A": 2.133, "bader_charge_e": 2.67}, "O": {"coordination": 3.4, "bond_A": 2.133, "bader_charge_e": -1.35}}, "mean_stress_in_the_plane_GPa": -0.7}, "r²SCAN": {"a_b_c_A": [5.257, 5.077, 5.317], "angles_deg": [98.7, 89.8, 90.0]}, "PBEsol": {"a_b_c_A": [5.228, 5.056, 5.295], "angles_deg": [98.9, 89.9, 90.0]}, "gap_eV": {"r²SCAN+rVV10": 4.06, "r²SCAN": 4.1, "PBEsol": 3.62, "HSE06": 5.18}, "last_filled_and_first_empty_levels'_shifts_from_the_polar_phase_eV": {"HSE06": [-0.13, -0.35]}, "lowest_sites_found": [{"what": "anion vacancy", "bonded_sites": ["Mg", "Zr", "Zr"], "nearest_dopant_A": 2.0, "nearest_vacancy_A": 6.1}, {"what": "anion vacancy", "bonded_sites": ["Mg", "Zr", "Zr"], "nearest_dopant_A": 2.0, "nearest_vacancy_A": 6.1}]}, "antipolar orthorhombic (Pbca)": {"search": "PET-MAD relaxed 19 starts, of which 19 kept this phase, and r²SCAN+rVV10 refined 2.", "r²SCAN+rVV10": {"a_b_c_A": [5.239, 5.067, 5.091], "angles_deg": [89.3, 89.1, 90.0], "volume_per_cation_site_A3": 33.78, "by_element": {"Mg": {"coordination": 5.6, "bond_A": 2.127, "bader_charge_e": 1.77}, "Zr": {"coordination": 6.7, "bond_A": 2.147, "bader_charge_e": 2.68}, "O": {"coordination": 3.4, "bond_A": 2.146, "bader_charge_e": -1.36}}, "mean_stress_in_the_plane_GPa": 2.3}, "r²SCAN": {"a_b_c_A": [5.257, 5.077, 5.102], "angles_deg": [89.4, 89.2, 90.0]}, "PBEsol": {"a_b_c_A": [5.228, 5.056, 5.079], "angles_deg": [89.3, 89.1, 90.0]}, "gap_eV": {"r²SCAN+rVV10": 4.13, "r²SCAN": 4.13, "PBEsol": 3.62, "HSE06": 5.24}, "last_filled_and_first_empty_levels'_shifts_from_the_polar_phase_eV": {"HSE06": [-0.13, -0.28]}, "lowest_sites_found": [{"what": "anion vacancy", "bonded_sites": ["Mg", "Zr", "Zr"], "nearest_dopant_A": 2.1, "nearest_vacancy_A": 4.7}, {"what": "anion vacancy", "bonded_sites": ["Mg", "Zr", "Zr"], "nearest_dopant_A": 2.0, "nearest_vacancy_A": 4.7}]}, "tetragonal (P4₂/nmc)": {"search": "PET-MAD relaxed 17 starts, of which 17 kept this phase, and r²SCAN+rVV10 refined 3.", "r²SCAN+rVV10": {"a_b_c_A": [5.239, 5.067, 5.073], "angles_deg": [90.8, 89.8, 90.0], "volume_per_cation_site_A3": 33.66, "by_element": {"Mg": {"coordination": 4.9, "bond_A": 2.061, "bader_charge_e": 1.77}, "Zr": {"coordination": 6.5, "bond_A": 2.148, "bader_charge_e": 2.69}, "O": {"coordination": 3.3, "bond_A": 2.145, "bader_charge_e": -1.36}}, "mean_stress_in_the_plane_GPa": 1.7, "rms_shift_from_the_pure_phase_A": 0.21, "share_of_Hf_and_Zr_with_eight_bonds_of_those_that_vacancies_allow": 0.8}, "r²SCAN": {"a_b_c_A": [5.257, 5.077, 5.086], "angles_deg": [90.9, 89.7, 90.0]}, "PBEsol": {"a_b_c_A": [5.228, 5.056, 5.062], "angles_deg": [91.0, 89.8, 90.0]}, "gap_eV": {"r²SCAN+rVV10": 4.44, "r²SCAN": 4.45, "PBEsol": 3.95, "HSE06": 5.57}, "last_filled_and_first_empty_levels'_shifts_from_the_polar_phase_eV": {"HSE06": [-0.18, 0.0]}, "lowest_sites_found": [{"what": "anion vacancy", "bonded_sites": ["Mg", "Zr", "Zr", "Zr"], "nearest_dopant_A": 2.1, "nearest_vacancy_A": 5.7}, {"what": "anion vacancy", "bonded_sites": ["Mg", "Zr", "Zr", "Zr"], "nearest_dopant_A": 2.1, "nearest_vacancy_A": 5.7}]}, "best-oriented polar": {"search": "PET-MAD relaxed 19 starts, of which 19 kept this phase, and r²SCAN+rVV10 refined 2.", "r²SCAN+rVV10": {"a_b_c_A": [5.239, 5.067, 5.08], "angles_deg": [90.9, 91.2, 90.0], "volume_per_cation_site_A3": 33.7, "by_element": {"Mg": {"coordination": 5.4, "bond_A": 2.077, "bader_charge_e": 1.76}, "Zr": {"coordination": 6.5, "bond_A": 2.138, "bader_charge_e": 2.68}, "O": {"coordination": 3.4, "bond_A": 2.137, "bader_charge_e": -1.36}}, "mean_stress_in_the_plane_GPa": -0.6}, "r²SCAN": {"a_b_c_A": [5.257, 5.077, 5.092], "angles_deg": [90.8, 91.3, 90.0]}, "PBEsol": {"a_b_c_A": [5.228, 5.056, 5.07], "angles_deg": [90.9, 91.3, 90.0]}, "gap_eV": {"r²SCAN+rVV10": 4.28, "r²SCAN": 4.32, "PBEsol": 3.78, "HSE06": 5.39}, "last_filled_and_first_empty_levels'_shifts_from_the_polar_phase_eV": {"HSE06": [0.0, -0.01]}}, "non-polar orthorhombic (Pbcn)": {"not_found": "It wasn't found without stress, so it wasn't tried as a film."}}, "r²SCAN+rVV10_structure_of_the_polar_phase": {"cell_A": [[10.478, 0.0, 0.0], [0.0, 10.134, 0.0], [0.077, -0.173, 10.184]], "fractional_positions": {"Mg": "0.0223 0.9935 0.0166; 0.2307 0.5377 0.2372", "Zr": "0.0203 0.0077 0.4959; 0.9898 0.2364 0.2352; 0.9961 0.2440 0.7536; 0.0167 0.5071 0.0002; 0.9964 0.5122 0.5050; 0.9862 0.7403 0.2525; 0.9849 0.7527 0.7610; 0.2371 0.0110 0.2522; 0.2324 0.9966 0.7592; 0.2404 0.2382 0.9898; 0.2723 0.2291 0.5181; 0.2332 0.5077 0.7370; 0.2624 0.7391 0.9953; 0.2621 0.7382 0.4970; 0.5053 0.0082 0.0090; 0.5197 0.0032 0.5014; 0.5025 0.2412 0.2648; 0.4929 0.2502 0.7591; 0.5108 0.5098 0.9945; 0.5091 0.5073 0.4890; 0.4824 0.7396 0.2473; 0.4841 0.7405 0.7456; 0.7420 0.0078 0.2424; 0.7329 0.0084 0.7557; 0.7637 0.2397 0.9954; 0.7756 0.2412 0.4977; 0.7335 0.5080 0.2448; 0.7338 0.5102 0.7458; 0.7661 0.7456 0.9989; 0.7623 0.7478 0.5026", "O": "0.1376 0.1321 0.1262; 0.1249 0.1589 0.3797; 0.1442 0.1296 0.6327; 0.1061 0.1328 0.8786; 0.1188 0.3870 0.1451; 0.1048 0.3816 0.6111; 0.1561 0.3834 0.8771; 0.1276 0.6545 0.1209; 0.1088 0.6163 0.3754; 0.1309 0.6395 0.6244; 0.1138 0.6300 0.8725; 0.0683 0.9100 0.2017; 0.1892 0.9095 0.4285; 0.0670 0.9041 0.6700; 0.1723 0.8917 0.9188; 0.3816 0.1454 0.1353; 0.3761 0.1026 0.3841; 0.3939 0.1101 0.6327; 0.3552 0.1041 0.8845; 0.3939 0.3568 0.4022; 0.3363 0.3458 0.6723; 0.4101 0.3477 0.9331; 0.3817 0.6069 0.1188; 0.3588 0.6126 0.3674; 0.3833 0.6042 0.6174; 0.3625 0.6045 0.8669; 0.3258 0.8557 0.1629; 0.4349 0.8392 0.4271; 0.3184 0.8370 0.6735; 0.4299 0.8437 0.9203; 0.6378 0.1436 0.1293; 0.6234 0.1388 0.3802; 0.6457 0.1457 0.6305; 0.6028 0.1366 0.8833; 0.5607 0.4043 0.1668; 0.6653 0.3909 0.4066; 0.5755 0.4025 0.6596; 0.6649 0.3938 0.9044; 0.6333 0.6398 0.1229; 0.6095 0.6388 0.3721; 0.6326 0.6397 0.6209; 0.6136 0.6427 0.8721; 0.5669 0.9118 0.1815; 0.6878 0.9098 0.4251; 0.5685 0.9050 0.6741; 0.6764 0.9111 0.9329; 0.8844 0.1051 0.1153; 0.8745 0.1075 0.3679; 0.8969 0.1171 0.6169; 0.8537 0.1274 0.8570; 0.8299 0.3478 0.1630; 0.9335 0.3515 0.4005; 0.8427 0.3637 0.6527; 0.9215 0.3517 0.9168; 0.8858 0.6008 0.1272; 0.8524 0.6081 0.3778; 0.8835 0.6169 0.6305; 0.8610 0.6057 0.8774; 0.8174 0.8347 0.1815; 0.9366 0.8365 0.4350; 0.8166 0.8457 0.6802; 0.9248 0.8448 0.9293"}}, "notes_on_the_results": {"doubts": ["In LDA the stress-free polar phase wasn't kept, so it has no film.", "The cell that is listed as the polar phase is strongly distorted, and lies 27% of the way to the tetragonal phase. The other energies count from it.", "The cell that is listed as the best-oriented polar phase is strongly distorted, and lies 31% of the way to the tetragonal phase."]}, "run_times": ["one phase's search with PET-MAD, and its r²SCAN+rVV10 relaxations in our DFT code, 10 runs (94 atoms): 990 to 9,045 s each on 4 vCPUs (AMD EPYC).", "tighter r²SCAN+rVV10 relaxations of the phases in our DFT code, 6 runs (94 atoms): 53 to 329 s each on 8 vCPUs (AMD EPYC 9755, Intel Xeon).", "one phase's r²SCAN+rVV10 relaxations in our DFT code as a clamped film, with starts and steps from PET-MAD, 5 runs (94 atoms): 138 to 399 s each on 8 vCPUs (AMD EPYC, AMD EPYC 9755, Intel Xeon).", "r²SCAN+rVV10 single points in our DFT code, with a search for lower electronic states and Bader charges (94 atoms): 1,715 s on 8 vCPUs (AMD EPYC 9755).", "the phases, bands and saddle relaxed again in r²SCAN, in our DFT code, with steps from PET-MAD (94 atoms): 2,297 s on 8 vCPUs (AMD EPYC 9755).", "tighter r²SCAN relaxations of the phases in our DFT code (94 atoms): 229 s on 8 vCPUs (AMD EPYC 9755).", "r²SCAN single points in our DFT code, with a search for lower electronic states (94 atoms): 859 s on 8 vCPUs (AMD EPYC 9755).", "the phases, bands and saddle relaxed again in PBEsol, in our DFT code, with steps from PET-MAD (94 atoms): 1,482 s on 8 vCPUs (AMD EPYC 9755).", "tighter PBEsol relaxations of the phases in our DFT code (94 atoms): 155 s on 8 vCPUs (AMD EPYC 9755).", "PBEsol single points in our DFT code, with a search for lower electronic states (94 atoms): 191 s on 8 vCPUs (AMD EPYC 9755).", "the phases, bands and saddle relaxed again in LDA, in our DFT code, with steps from PET-MAD (94 atoms): 93 s on 8 vCPUs (AMD EPYC 9755).", "HSE06 single points in our DFT code, with a search for lower electronic states (94 atoms): 55 s on one H100."]}